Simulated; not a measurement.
{"formula": "La3Fe2Ga9", "space_group": "Immm", "property": "magnetic moments under pressure", "method": {"name": "r²SCAN, from cells of slightly less and more volume with the shape and atoms relaxed, at 0 K", "program": "dft", "known_error": "In our tests of r²SCAN on three strongly magnetic metals, the net moment's fall with pressure was within 12% of the measured one in two of them, but three times too small in YFe₂, and in 29 crystals whose d ln m/d ln V was 1 or more, another meta-GGA found no magnetic order in half, and typically differed by a factor of two in the rest."}, "notes": ["The remaining notes are on the crystal's structure and ground state.", "r²SCAN puts the magnetic metals Cr, Fe and Co too low in energy beside many of their compounds, so one that has been made can seem unstable, most of all where that element is among its competing phases.", "r²SCAN can give a metal moments that are too large, or that the real one lacks, and can choose the wrong order."], "values": {"log_moment_slope_with_log_volume": 0.53, "hydrostatic_bulk_modulus_GPa": 74.6}, "structure": {"cell": {"a": 4.341, "b": 9.881, "c": 12.767}, "sites": [["La", "2a", 0, 0, 0], ["La", "4i", 0, 0, 0.3109], ["Fe", "4h", 0, 0.2113, 0.5], ["Ga", "2d", 0.5, 0, 0.5], ["Ga", "8l", 0, 0.2808, 0.1271], ["Ga", "8l", 0, 0.3605, 0.3412]], "relaxed_in": "r²SCAN", "starting_structure": "a guess, made by putting other elements into a known structure and scaling its cell"}, "ground_state": {"method": "r²SCAN", "program": "dft", "energy_above_hull_meV_per_atom": 111, "magnetic_order": "antiferromagnetic"}, "notes_on_the_results": {"notes": ["With 2% less and more volume (steps of 0.02 in ln V), and the shape and atoms relaxed, in the same magnetic order, the pressure changes by +1.56 and −1.43 GPa, which is a bulk modulus of 74.6 GPa. Each 1% of volume changes a by 0.23%, b by 0.47% and c by 0.30%.", "The integral of the spin density's size, which is 0.49 μB per atom, changes by −1.10% when squeezed and by +1.02% when stretched, so d ln m/d ln V is 0.53."]}, "run_times": {"this_property": ["r²SCAN relaxation in a fixed cell, 7 runs (28 atoms, 175 k-points, spin-polarised): from 1.7 min (2 steps) to 5.1 min (4 steps) on 16 vCPUs (Intel Xeon), summing to 22 min."]}}